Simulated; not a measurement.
{"formula": "Ag3SbSe2S2", "space_group": "C2", "property": "self-trapping of a carrier as a small polaron", "of": {"carrier": "electron"}, "method": {"name": "r²SCAN+rVV10 supercell at one k-point, searched from several distortions in PBEsol, with the carrier's self-interaction avoided by taking its energy from an orbital of the distorted, neutral cell and its forces from a run with a twentieth of it, and corrected for the cell's size", "program": "VASP 6.6.1, with our DFT code for the permittivities, and pydefect 0.10.1 for the correction", "known_error": "In 34 cases in oxides and halides, of which only three were free holes, it agreed with measurement on whether a carrier traps itself."}, "notes": ["A starting distortion around a single atom was calculated for Ag and Sb, and for no other element.", "The values leave out spin–orbit coupling.", "The remaining notes are on the crystal's structure and ground state.", "r²SCAN+rVV10 puts Cu's and Ag's filled d levels too high, so such a compound's gap is typically 0.6 to 1.1 eV too narrow, and can close."], "caution": "The crystal's structure or ground state is in some doubt; see the notes after the results.", "values": {"trapping_energy_eV": 0.0}, "structure": {"cell": {"a": 12.639, "b": 5.698, "c": 6.149, "beta": 118.61}, "sites": [["Ag", "2a", 0, 0, 0], ["Ag", "4c", 0.2191, 0.3434, 0.2694], ["Sb", "2b", 0, 0.4438, 0.5], ["Se", "4c", 0.1435, 0.169, 0.8354], ["S", "4c", 0.1099, 0.6717, 0.3511]], "relaxed_in": "r²SCAN+rVV10", "starting_structure": "a calculated one from the Open Quantum Materials Database"}, "ground_state": {"method": "r²SCAN+rVV10", "program": "our DFT code", "energy_above_hull_meV_per_atom": 42, "magnetic_order": "none"}, "notes_on_the_results": {"notes": ["The supercell has 48 atoms, and its images lie 10.7 Å apart. In that cell, at one mean-value k-point, away from Γ, VASP relaxed four starting distortions with PBEsol, in which none bound the electron, and then the likeliest of them with r²SCAN+rVV10. In r²SCAN+rVV10, at that k-point, the undistorted cell's lowest empty orbital is 32% on Se, 32% on S, 19% on Ag and 17% on Sb, counting only what lies within spheres about the atoms, which would miss much of it if it is s-like. The electron's level is the energy of the lowest empty orbital of the distorted, neutral cell.", "A localised electron is only metastable, and costs 0.43 eV more than a free one at the conduction-band bottom. So the trapping energy is given as 0. Its level lies 0.08 eV above that edge, and the distortion costs 0.35 eV.", "16% of its orbital is on one S, with 16% on another S, 16% on one Sb and 20% in all on two Se, up to 4.5 Å away. The first S's bond to Sb, of 2.39 Å, lengthens by 0.12 Å, and its 3 bonds to Ag, of 2.50 to 2.68 Å, shorten by between 0.03 and 0.09 Å. The S moves 0.21 Å relative to those neighbours.", "These energies already include pydefect's correction for the cell's small size, mostly for the ions' polarisation beyond it. It lowers the electron's energy by 0.05 eV and deepens its level by 0.09 eV, but those parts depend on the supercell, and only the totals belong to the crystal. The correction uses a high-frequency permittivity of 8.7 to 11.1 by axis, and a static permittivity of 10.7 to 14.6 by axis.", "The remaining notes are on the crystal's structure and ground state.", "The crystal's relaxation moved far from the starting structure."]}, "run_times": {"this_property": ["Our DFT code, r²SCAN single point, 2 runs (8 atoms): 22 s (200 k-points) and 46 s (48 k-points) on 4 vCPUs.", "Our DFT code, r²SCAN single point with band energies (8 atoms, 120 k-points, bands at 172 k-points): 19 s on 16 vCPUs (AMD EPYC).", "Our DFT code, r²SCAN single point with band energies (8 atoms, 120 k-points, bands at 5 k-points): 25 s on 4 vCPUs (AMD EPYC).", "Our DFT code, r²SCAN DFPT Γ-point phonons, permittivity and Born charges with their ground state (8 atoms, 200 k-points, further k-points of its own for the field's response): 2.3 min on 16 vCPUs (AMD EPYC).", "pydefect, finite-size charge corrections: 3 s on 4 vCPUs (AMD EPYC)."]}}